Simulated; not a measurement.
{"formula": "BaPt2Sn", "space_group": "Pmmn", "property": "orbital make-up of the electronic states", "method": {"name": "r²SCAN, with Löwdin's projections of the states", "program": "our DFT code", "known_error": "In our tests on 61 crystals, our DFT code and VASP agreed within 0.05 eV on a centre and 1 point on a share nine times in ten, but another choice of orbitals often changes a share by 10 to 60% of itself, and typically moves a centre by 0.1 eV, or by 0.3 for an early metal's d and 0.7 for a metal's p."}, "notes": ["Our DFT code projects the states on free atoms' orbitals, made orthogonal by Löwdin's method, and our own script averages over energy, so counts and shares are approximate.", "A shell's centre is the mean energy of the middle 80% of its filled states, over all its element's atoms, and its marks are the means around their 10% and 90% points. Its count includes its share of the bonds, so a formally empty shell has one too.", "Energies are from the Fermi level, and states are counted down to −12 eV, or −17 for Ba 5p, Sn 5s and Sn 5p. A shell may have gaps between its marks, so its centre is a mean and needn't be a level. Weight in a distant band can pull a mark far out, and the centre too.", "Densities of states are of both spins, and are converged to about 5%, except beside narrow peaks and in dips. Those at the Fermi level are averaged over about 0.1 eV, so beside a steep edge they take in its tail.", "The rest of the states lies in shells that aren't named, such as most elements' outer s, or in no orbital, as between the atoms. Most metals' empty p shells aren't projected on, so their neighbours' counts and shares take in part of that weight.", "The empty d shell of Ba is projected on for the shares, and not for the counts.", "The d shell of Ba is wide enough to take in part of the neighbours' states, so its weight at the Fermi level can be too high.", "These states are calculated without spin–orbit coupling, which would split Ba 5p, Pt 5d and Sn 5p."], "structure": {"origin_choice": 2, "cell": {"a": 4.629, "b": 7.298, "c": 6.143}, "sites": [["Ba", "2a", 0.25, 0.25, 0.1341], ["Pt", "4e", 0.25, 0.0563, 0.6152], ["Sn", "2b", 0.25, 0.75, 0.3661]], "relaxed_in": "r²SCAN", "starting_structure": "a guess, made by putting other elements into a known structure and scaling its cell"}, "values": {"filled_shells": {"Ba 5p": {"electrons_per_atom": 6.0, "centre_eV": -13.87, "lower_mark_eV": -14.0, "upper_mark_eV": -13.6}, "Pt 5d": {"electrons_per_atom": 9.2, "centre_eV": -3.21, "lower_mark_eV": -5.1, "upper_mark_eV": -1.7}, "Sn 5s": {"electrons_per_atom": 1.5, "centre_eV": -8.2, "lower_mark_eV": -9.6, "upper_mark_eV": -2.7}, "Sn 5p": {"electrons_per_atom": 3.0, "centre_eV": -3.54, "lower_mark_eV": -6.2, "upper_mark_eV": -0.8}}, "states_at_the_fermi_level_per_eV_per_atom": 0.42, "mean_states_per_eV_per_atom_in_ranges_from_the_fermi_level": {"−1.5 to 0 eV": 0.39, "−0.3 to 0 eV": 0.31, "0 to 0.3 eV": 0.59, "0 to 1.5 eV": 0.56}, "shares_at_the_fermi_level_percent": {"Pt 5d": 27, "Ba 5d": 24, "Sn 5p": 20, "Sn 5s": 3, "the rest": 26}, "states_at_the_fermi_level_per_eV_per_atom_of_its_element": {"Ba 5d": 0.4, "Pt 5d": 0.22, "Sn 5s": 0.051, "Sn 5p": 0.34}}, "ground_state": {"method": "r²SCAN", "program": "our DFT code", "energy_above_hull_meV_per_atom": 46, "magnetic_order": "none"}, "notes_on_the_results": {"notes": ["Within 1.5 eV of the Fermi level the density of states, per eV and atom and averaged over about 0.1 eV, is highest (0.74) at −1.45 eV. Within 1.5 eV of the Fermi level it is lowest (0.26) at −0.30 eV.", "The remaining notes are on the crystal's structure and ground state.", "Another structure of this formula, one from Alexandria in space group Pnma, lies 20 meV per atom below the crystal."]}, "run_times": {"this_property": ["Our DFT code, r²SCAN single point with density of states, 2 runs (8 atoms, 240 k-points, 1,386-point k-mesh for the density of states): 20 to 26 s each on 16 vCPUs (AMD EPYC).", "Of these, the runs added for the analysis of the shells (methods run: r²SCAN) used 5.3 vCPU-minutes.", "Of these, the runs added for the analysis of the Fermi level (methods run: r²SCAN) used 6.9 vCPU-minutes.", "A calculation may also rest on runs that weren't added for it."]}}